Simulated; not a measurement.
{"material": "Im-3m Cr(100) on P6₃/mmc V₂AlC(0001)", "family": "joints between two conductors", "design": {"substrate": "V2AlC", "film": "Cr", "fit": 1}, "method": "One abrupt interface between two stoichiometric slabs in vacuum, at 0 K, with the film strained to the substrate. Indices are on the axes of each space group's standard setting. Each crystal was relaxed beforehand in r²SCAN+rVV10 in VASP. The learned potential PET-MAD ranked its faces and endings, and with D3 chose the arrangement, and but for magnetic metals and some other magnets set the film's thinning and inner displacements and each slab's far face, which DFT holds as they are. r²SCAN+rVV10 in our DFT code (PAW, 480 eV, dipole correction) relaxed up to 6 Å on each side of the interface, and the same atoms of each slab alone, for up to three pairs of endings. The values are those of the pair with the highest work of separation less the cost of its two cuts, which is the potential's less what the bare slabs gain in DFT.", "check_against_measurements": {"summary": "The works were compared with published values for 30 pairs. The 6 pairs of solid elements, whose values rest on estimated surface energies, were 0.27 J/m² off (root mean square), but the 24 of a metal on a carbide, nitride or boride, mostly measured as liquid drops and then raised by 28% (the median by which the solid metals' calculated surface energies exceed their liquids' measured surface tensions), were 1.3 J/m² too high on average, and their differences hardly beat predicting none (1.15 against 1.26 J/m²). The work functions of 41 faces, nearly all of elements, were 0.31 eV off, and 0.11 eV too low on average. Works between other compounds, and the distance, are unchecked. About a fifth of the library was added after this comparison: most of its magnets, ordered alloys and semimetals, every crystal of over 24 atoms, and those with Pr, Nd or a noble gas.", "properties": {"work of separation": {"bar": "missed, with an error in a change of 1.18 J/m², against a bar of 0.45 and 1.44 for predicting no change", "least_change_taken_as_resolved": "1.45 J/m²"}, "contact potential": {"bar": "missed, with an error in a change of 0.41 eV, against a bar of 0.30 and 0.82 for predicting no change", "least_change_taken_as_resolved": "0.45 eV"}}}, "warnings": ["r²SCAN makes chromium's moments several times too large, and its real order is a spin-density wave, so these values needn't be real chromium's.", "Chromium's calculated lattice constant is 2.3% over the measured one, so the strains aren't real chromium's.", "Nothing tests how far the two crystals would react in time, or whether this interface could be grown. Other faces, endings or oxygen contents can give very different values."], "substrate": {"formula": "V2AlC", "space_group": "P6_3/mmc", "lattice_lengths_A": [2.88, 2.88, 13.097], "face": "(0001)", "cells_in_the_ending": 1, "outer_planes_before_relaxing": "V, C at 1.1 Å, V at 2.3 Å", "on_the_relaxed_bare_face": "each element's outermost atom lies at a depth of 0.0 Å for V, 1.0 Å for C and 4.4 Å for Al", "bare_work_function_eV": 4.9}, "film": {"formula": "Cr", "space_group": "Im-3m", "lattice_lengths_A": [2.951, 2.951, 2.951], "face": "(100)", "cells_in_the_ending": 1, "outer_planes_before_relaxing": "Cr, Cr at 1.5 Å, Cr at 3.0 Å", "space_group_note": "The group is that without the spins. The cell was relaxed in a magnetic order of lower symmetry.", "note": "The lattice lengths are the unstrained crystal's, and the bare levels the strained film's.", "bare_work_function_eV": 3.85}, "fit": "5 cells of Cr(100) on 6 of V₂AlC(0001), with [010] along [11-20], in 43.1 Å² and 88 atoms; the film is strained by +1.4% and −2.4% in the plane and +0.5% along its normal", "values": {"work_of_separation_J_per_m2": 3.88, "shortest_distance_across_A": 2.4, "contact_potential_eV": -1.05}, "standard_errors": {}, "definitions": {"work_of_separation_J_per_m2": "The energy to part the interface into two relaxed slabs, with the film still strained.", "shortest_distance_across_A": "The shortest distance between an atom of the substrate and one of the film.", "contact_potential_eV": "The film's work function less the substrate's, on the bare faces that join."}, "search": ["the learned potential PET-MAD, with D3's dispersion, relaxed 32 placings of 2 pairs of endings, and has a work of separation of 5.22 J/m² for this one", "V₂AlC ends, before relaxing and in one cell of its face, in V, C at 1.1 Å, V at 2.3 Å", "Cr ends, before relaxing and in one cell of its face, in Cr, Cr at 1.5 Å, Cr at 3.0 Å", "the potential has no spin, and was given V in place of Cr", "in the search, magnetic Cr kept its bulk's structure throughout"], "other_endings": [], "bonding": "shortest distance across 2.40 Å (Cr–V, the film's atom first); contacts within 1.17 times their covalent radii and 0.7 Å of both atoms' shortest: Cr–V 37.1 per nm² at 2.40–3.22 Å", "magnetism": ["bulk Cr is antiferromagnetic, with 2.7 µB on Cr, which came lowest from 3 collinear starts in VASP's r²SCAN before it was relaxed, by 293 meV for each magnetic atom; longer and non-collinear orders weren't tried, and the real crystal's may differ", "in our DFT code's spheres, which differ from VASP's, its magnetic atoms nearest the interface have 2.5 to 2.8 µB on Cr, against 3.3 µB on Cr at the bare face; inside the slab they have 2.5 µB on Cr", "Cr's cells are counted as magnetic ones, and its slab's moments needn't cancel", "with spins started as in the bulk, the joined cell has −5.6 µB, and its parts 0.0"], "moments_of_the_structures_atoms_bohr_magnetons": [-0.0, -0.04, 0.0, -0.02, -0.0, -0.06, 0.06, -0.55, -0.0, -0.04, 0.0, -0.02, -0.0, -0.03, 0.06, -0.52, -0.0, -0.03, 0.0, -0.03, -0.0, 0.03, 0.04, -0.22, -0.0, -0.04, 0.0, -0.03, -0.0, 0.03, 0.03, -0.41, -0.0, -0.03, 0.0, -0.02, -0.0, 0.02, 0.04, -0.5, -0.0, -0.04, 0.0, -0.02, -0.0, -0.03, 0.05, -0.52, -3.27, 2.64, -2.45, 2.47, -2.39, 2.44, -2.2, 2.5, -3.27, 2.64, -2.45, 2.48, -2.43, 2.46, -2.28, 2.5, -3.27, 2.64, -2.46, 2.5, -2.47, 2.54, -2.44, 2.64, -3.27, 2.64, -2.45, 2.51, -2.45, 2.57, -2.35, 2.76, -3.27, 2.64, -2.45, 2.49, -2.4, 2.49, -2.23, 2.55], "structure": {"cell_A": [[2.88, 0.0, 0.0], [0.0, 14.964, 0.0], [0.0, 0.0, 38.4]], "symbols": "Al V C V Al V C V Al V C V Al V C V Al V C V Al V C V Al V C V Al V C V Al V C V Al V C V Al V C V Al V C V Cr Cr Cr Cr Cr Cr Cr Cr Cr Cr Cr Cr Cr Cr Cr Cr Cr Cr Cr Cr Cr Cr Cr Cr Cr Cr Cr Cr Cr Cr Cr Cr Cr Cr Cr Cr Cr Cr Cr Cr", "substrate_atoms": 48, "positions_from_the_learned_potential_A": [[0.0, 1.67, 7.47], [1.44, 0.83, 9.67], [0.0, 0.0, 10.8], [0.0, 1.67, 11.93], [1.44, 0.83, 14.08], [0.01, 1.65, 16.31], [2.84, 14.95, 17.47], [1.36, 0.89, 18.6], [1.44, 4.16, 7.47], [0.0, 3.33, 9.67], [1.44, 2.5, 10.8], [1.44, 4.16, 11.93], [0.0, 3.33, 14.08], [1.44, 4.13, 16.2], [1.48, 2.53, 17.39], [0.08, 3.46, 18.49], [0.0, 6.65, 7.47], [1.44, 5.82, 9.67], [0.0, 4.99, 10.8], [0.0, 6.65, 11.93], [1.44, 5.82, 14.08], [0.01, 6.65, 16.13], [2.87, 5.03, 17.26], [1.42, 5.88, 18.35], [1.44, 9.15, 7.47], [0.0, 8.31, 9.67], [1.44, 7.49, 10.8], [1.44, 9.15, 11.93], [0.0, 8.31, 14.08], [1.43, 9.16, 16.17], [1.46, 7.49, 17.22], [0.03, 8.24, 18.36], [0.0, 11.64, 7.47], [1.44, 10.81, 9.67], [0.0, 9.98, 10.8], [0.0, 11.64, 11.93], [1.44, 10.81, 14.08], [2.88, 11.64, 16.28], [2.84, 9.94, 17.32], [1.37, 10.66, 18.51], [1.44, 14.14, 7.47], [0.0, 13.3, 9.67], [1.44, 12.47, 10.8], [1.44, 14.13, 11.93], [2.88, 13.3, 14.08], [1.44, 14.13, 16.34], [1.47, 12.41, 17.43], [0.07, 13.22, 18.6], [0.72, 13.08, 30.93], [2.16, 14.57, 29.45], [0.72, 13.08, 27.96], [2.16, 14.57, 26.48], [0.72, 13.08, 25.0], [2.16, 14.57, 23.51], [0.72, 13.08, 22.03], [2.16, 14.57, 20.55], [0.72, 10.08, 30.93], [2.16, 11.58, 29.45], [0.72, 10.08, 27.96], [2.16, 11.58, 26.48], [0.72, 10.08, 25.0], [2.16, 11.58, 23.51], [0.72, 10.08, 22.03], [2.16, 11.58, 20.55], [0.72, 7.09, 30.93], [2.16, 8.59, 29.45], [0.72, 7.09, 27.96], [2.16, 8.59, 26.48], [0.72, 7.09, 25.0], [2.16, 8.59, 23.51], [0.72, 7.09, 22.03], [2.16, 8.59, 20.55], [0.72, 4.1, 30.93], [2.16, 5.6, 29.45], [0.72, 4.1, 27.96], [2.16, 5.6, 26.48], [0.72, 4.1, 25.0], [2.16, 5.6, 23.51], [0.72, 4.1, 22.03], [2.16, 5.6, 20.55], [0.72, 1.11, 30.93], [2.16, 2.6, 29.45], [0.72, 1.11, 27.96], [2.16, 2.6, 26.48], [0.72, 1.11, 25.0], [2.16, 2.6, 23.51], [0.72, 1.11, 22.03], [2.16, 2.6, 20.55]], "relaxed_positions_A": [[0.0, 1.67, 7.47], [1.44, 0.83, 9.67], [0.0, 0.0, 10.8], [0.0, 1.67, 11.93], [1.44, 0.83, 14.08], [0.0, 1.66, 16.28], [2.85, 14.96, 17.45], [1.37, 0.87, 18.58], [1.44, 4.16, 7.47], [0.0, 3.33, 9.67], [1.44, 2.5, 10.8], [1.44, 4.16, 11.93], [0.0, 3.33, 14.08], [1.44, 4.14, 16.19], [1.46, 2.52, 17.39], [0.06, 3.41, 18.49], [0.0, 6.65, 7.47], [1.44, 5.82, 9.67], [0.0, 4.99, 10.8], [0.0, 6.65, 11.93], [1.44, 5.82, 14.08], [0.01, 6.65, 16.14], [2.87, 5.01, 17.27], [1.41, 5.86, 18.34], [1.44, 9.15, 7.47], [0.0, 8.31, 9.67], [1.44, 7.49, 10.8], [1.44, 9.15, 11.93], [0.0, 8.31, 14.08], [1.43, 9.17, 16.2], [1.46, 7.49, 17.24], [0.04, 8.25, 18.39], [0.0, 11.64, 7.47], [1.44, 10.81, 9.67], [0.0, 9.98, 10.8], [0.0, 11.64, 11.93], [1.44, 10.81, 14.08], [2.88, 11.65, 16.27], [2.85, 9.95, 17.36], [1.38, 10.72, 18.53], [1.44, 14.14, 7.47], [0.0, 13.3, 9.67], [1.44, 12.47, 10.8], [1.44, 14.13, 11.93], [2.88, 13.3, 14.08], [1.43, 14.13, 16.31], [1.46, 12.44, 17.44], [0.06, 13.26, 18.59], [0.71, 13.08, 30.92], [2.15, 14.58, 29.43], [0.71, 13.08, 27.95], [2.15, 14.58, 26.47], [0.72, 13.08, 25.01], [2.16, 14.58, 23.55], [0.71, 13.1, 22.05], [2.13, 14.56, 20.64], [0.71, 10.09, 30.92], [2.15, 11.59, 29.43], [0.71, 10.09, 27.95], [2.15, 11.59, 26.47], [0.71, 10.09, 24.99], [2.16, 11.6, 23.54], [0.71, 10.15, 22.01], [2.25, 11.68, 20.63], [0.71, 7.1, 30.92], [2.15, 8.59, 29.43], [0.71, 7.1, 27.95], [2.15, 8.59, 26.47], [0.71, 7.1, 24.97], [2.14, 8.6, 23.5], [0.7, 7.12, 21.96], [2.01, 8.71, 20.57], [0.71, 4.11, 30.92], [2.15, 5.6, 29.43], [0.71, 4.11, 27.95], [2.15, 5.6, 26.47], [0.71, 4.11, 24.98], [2.16, 5.6, 23.49], [0.71, 4.05, 21.99], [2.25, 5.55, 20.57], [0.71, 1.11, 30.92], [2.15, 2.61, 29.43], [0.71, 1.11, 27.95], [2.15, 2.61, 26.47], [0.71, 1.11, 25.0], [2.15, 2.6, 23.52], [0.72, 1.08, 22.04], [2.11, 2.48, 20.61]], "largest_force_eV_per_A": 0.057}, "run_times": ["structure search with the learned potential PET-MAD and D3 (88 atoms): 111 s on 16 vCPUs (AMD EPYC).", "r²SCAN+rVV10 relaxation of a slab in our DFT code, 3 runs (40 to 88 atoms): 32 to 1,243 s each on 16 vCPUs (AMD EPYC, Intel Xeon).", "r²SCAN+rVV10 single point of a slab in our DFT code, 3 runs (40 to 88 atoms): 14 to 914 s each on 16 vCPUs (AMD EPYC, Intel Xeon)."]}